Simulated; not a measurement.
{"formula": "NiV2O6", "space_group": "P-1", "property": "band gap and magnetic moments under pressure", "method": {"name": "r²SCAN+U (U = 2.4 eV on Ni and 1 eV on V), from cells of slightly less and more volume with the shape and atoms relaxed, at 0 K", "program": "dft", "known_error": "In our tests of r²SCAN on nine mostly stiff crystals without moments, the gap's dE/d ln V was on average 1.0 eV from the measured one and its dE/dP 7 meV per GPa, though a soft crystal's error per GPa can be many times that, and those tests say nothing of a magnet's slopes."}, "notes": ["The remaining notes are on the crystal's structure and ground state.", "In our tests on oxides of divalent Mn or Ni, the gap in r²SCAN with a U was mostly too narrow, by up to 1.8 eV.", "r²SCAN+U can choose the wrong magnetic order, or give one to a crystal that really has none."], "caution": "Some of these results are doubtful; see the notes after them.", "values": {"gap_slope_with_pressure_meV_per_GPa": null, "gap_slope_with_log_volume_eV": null, "least_direct_gap_slope_with_log_volume_eV": 3.5, "log_moment_slope_with_log_volume": -0.09, "hydrostatic_bulk_modulus_GPa": 105}, "structure": {"cell": {"a": 4.793, "b": 7.142, "c": 8.793, "alpha": 102.13, "beta": 90.19, "gamma": 94.42}, "sites": [["Ni", "1a", 0, 0, 0], ["Ni", "2i", 0.0082, 0.0132, 0.6671], ["V", "2i", 0.1176, 0.5828, 0.7632], ["V", "2i", 0.4527, 0.7151, 0.107], ["V", "2i", 0.4545, 0.7145, 0.4688], ["O", "2i", 0.1109, 0.8236, 0.8013], ["O", "2i", 0.1699, 0.8476, 0.1402], ["O", "2i", 0.1691, 0.8458, 0.4807], ["O", "2i", 0.2079, 0.5252, 0.2541], ["O", "2i", 0.2948, 0.5237, 0.5852], ["O", "2i", 0.2946, 0.526, 0.9225], ["O", "2i", 0.3442, 0.1662, 0.3914], ["O", "2i", 0.3458, 0.1648, 0.9912], ["O", "2i", 0.3655, 0.2114, 0.7002]], "relaxed_in": "r²SCAN+U (U = 2.4 eV on Ni and 1 eV on V)", "starting_structure": "a measured one from the Crystallography Open Database"}, "ground_state": {"method": "r²SCAN+U", "program": "dft", "energy_above_hull_meV_per_atom": 0, "band_gap_eV": 2.22, "magnetic_order": "ferromagnetic", "kind_of_order_is_decided_in_this_method": false}, "notes_on_the_results": {"notes": ["With 2% less and more volume (steps of 0.02 in ln V), and the shape and atoms relaxed, in the same magnetic order, the pressure changes by +2.24 and −1.98 GPa, which is a bulk modulus of 105 GPa. Each 1% of volume changes a by 0.32%, b by 0.29% and c by 0.38%, and the angles too.", "The r²SCAN+U gap changes by −50 meV when squeezed and by +40 meV when stretched. Those make no single slope, as the top of the valence bands moves to another k-point when squeezed. The squeezed side alone gives a dE/d ln V of 2.48 eV and the stretched side 1.98, and neither counts as a result.", "The least direct gap changes by −71 meV when squeezed and by +69 meV when stretched, so its dE/d ln V is 3.50 eV and its dE/dP is −33.3 meV per GPa.", "The integral of the spin density's size, which is 0.23 μB per atom, changes by +0.18% when squeezed and by −0.16% when stretched, so d ln m/d ln V is −0.09. The net moment doesn't change.", "The remaining notes are on the crystal's structure and ground state.", "The magnetic order is undecided, since the lowest states are too close to rank with confidence.", "The gap depends on the order: in r²SCAN+U and on the same k-points, another state, with opposed spins and no net moment, has a gap that is 0.09 eV wider."]}, "run_times": {"this_property": ["r²SCAN+U relaxation in a fixed cell, 9 runs (27 atoms, 160 k-points, spin-polarised): from 2.3 min (3 steps) to 11 min (10 steps) on 16 vCPUs (AMD EPYC), summing to 49 min.", "r²SCAN+U single point with band energies, 3 runs (27 atoms, 160 k-points, spin-polarised): from 67 s (bands at 85 k-points) to 96 s (bands at 84 k-points) on 16 vCPUs (AMD EPYC), summing to 3.8 min.", "Together these used 14 vCPU-hours."]}}